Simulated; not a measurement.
{"formula": "YTiO3F", "space_group": "C2/m", "property": "band gap under pressure", "method": {"name": "r²SCAN, from cells of slightly less and more volume with the shape and atoms relaxed, at 0 K", "program": "dft", "known_error": "In our tests of r²SCAN on nine mostly stiff crystals without moments, the gap's dE/d ln V was on average 1.0 eV from the measured one and its dE/dP 7 meV per GPa, though a soft crystal's error per GPa can be many times that."}, "notes": ["The remaining notes are on the crystal's structure and ground state.", "In a wide-gap oxide of Ti, V, Nb, Ta, Mo or W, the gap in r²SCAN is typically 0 to 15% below the measured edge of absorption, by our tests."], "structure": {"cell": {"a": 9.974, "b": 3.73, "c": 9.06, "beta": 105.25}, "sites": [["Y", "4i", 0.2376, 0, 0.1812], ["Ti", "4i", 0.384, 0, 0.5801], ["O", "4i", 0.1736, 0, 0.4306], ["O", "4i", 0.3625, 0, 0.779], ["O", "4i", 0.4256, 0, 0.3678], ["F", "4i", 0.1595, 0, 0.9232]], "relaxed_in": "r²SCAN", "starting_structure": "a calculated one, made by putting other elements into a structure from the Materials Project or the Crystallography Open Database and relaxing it with the learned potential PET-OMat"}, "values": {"gap_slope_with_pressure_meV_per_GPa": 16.8, "gap_slope_with_log_volume_eV": -1.37, "least_direct_gap_slope_with_log_volume_eV": -1.29, "hydrostatic_bulk_modulus_GPa": 81.7}, "ground_state": {"method": "r²SCAN", "program": "dft", "energy_above_hull_meV_per_atom": 38, "band_gap_eV": 3.97, "magnetic_order": "none"}, "notes_on_the_results": {"notes": ["With 2% less and more volume (steps of 0.02 in ln V), and the shape and atoms relaxed, the pressure changes by +1.64 and −1.63 GPa, which is a bulk modulus of 81.7 GPa. Each 1% of volume changes a by 0.34%, b by 0.16% and c by 0.29%, and the angles too.", "The r²SCAN gap changes by +25 meV when squeezed and by −30 meV when stretched, so dE/d ln V is −1.37 eV and dE/dP is 16.8 meV per GPa.", "The least direct gap changes by +22 meV when squeezed and by −30 meV when stretched, so its dE/d ln V is −1.29 eV and its dE/dP is 15.8 meV per GPa."]}, "run_times": {"this_property": ["r²SCAN relaxation in a fixed cell, 9 runs (12 atoms, 240 k-points): from 8 s (2 steps) to 17 s (6 steps) on 16 vCPUs (AMD EPYC), summing to 2.1 min.", "r²SCAN single point with band energies, 3 runs (12 atoms, bands at 53 k-points): from 11 s (72 k-points) to 11 s (60 k-points) on 4 vCPUs (AMD EPYC), summing to 33 s.", "Together these used 37 vCPU-minutes."]}}